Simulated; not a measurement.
{"formula": "ScFe3Ge2", "space_group": "P6/mmm", "property": "magnetic ground state among collinear orders", "method": {"name": "r²SCAN", "program": "dft", "known_error": "On metals of V to Ni other than oxides and halides in our tests, it told rightly whether a magnet has a net moment or is an antiferromagnet in 82 of 96, made strong magnets' net moments 14% too large on average, and gave moments to 13 of 22 that have no magnetic order. Its competing phases and elements may have used any of our builds. Put on one zero, their energies agreed within 0.13 meV per atom in nine of ten, but about one magnetic run in fifty ended in another state."}, "notes": ["The moments are spins alone, and a site's is that within a sphere whose radius is about 0.4 of its atom's shortest bond.", "r²SCAN puts the magnetic metals Cr, Fe and Co too low in energy beside many of their compounds, so one that has been made can seem unstable, most of all where that element is among its competing phases.", "Plain r²SCAN's moments in the antiferromagnetic metals that we tested were about right where the measured ones are large, but 1 to 2 μB too high where those are about 2 μB or less. Plain r²SCAN also gives moments, small or large, to many metals that have no magnetic order."], "caution": "Some of these results are doubtful; see the notes after them.", "values": {"magnetic_order": "antiferromagnetic", "kind_of_order_is_decided_in_this_method": true, "net_moment_μB_per_formula_unit": 0.0, "site_moments_μB": {"Fe": [2.45, -2.45]}, "list_of_orders": [{"order": "the ground state's order (spins opposed in none of the Fe–Fe pairs at 2.53 Å, all at 3.96 Å and none at 4.39 Å)", "energy_meV_per_magnetic_atom": -68}, {"order": "parallel spins", "energy_meV_per_magnetic_atom": 0}, {"order": "spins opposed in 1/3 of the Fe–Fe pairs at 2.53 Å, all at 3.96 Å and 2/3 at 4.39 Å", "energy_meV_per_magnetic_atom": 74}, {"order": "spins opposed in 1/3 of the Fe–Fe pairs at 2.53 Å, none at 3.96 Å and 2/3 at 4.39 Å", "energy_meV_per_magnetic_atom": 145}]}, "structure": {"cell": {"a": 5.067, "c": 3.922}, "sites": [["Sc", "1a", 0, 0, 0], ["Fe", "3g", 0.5, 0, 0.5], ["Ge", "2c", "1/3", "2/3", 0]], "relaxed_in": "r²SCAN", "starting_structure": "a calculated one from the Alexandria database"}, "ground_state": {"method": "r²SCAN", "program": "dft", "energy_above_hull_meV_per_atom": 80}, "notes_on_the_results": {"notes": ["By their coarse meshes of k-points, the list's energies can be several meV off.", "Another structure of this formula, one from Alexandria in space group P6_3/mmc, lies 37 meV per atom below the crystal.", "Spins are parallel out to 2.53 Å, and opposed in all of the Fe–Fe pairs at 3.92 Å and in none at 4.39 Å. The spins form alternating (001) layers, 3.9 Å apart.", "This is the lowest state found from ten collinear starts. The list's distances and energies, per Fe, are from rougher runs with fewer k-points, on the structure relaxed from parallel spins. With the two compared states relaxed and with the full k-points, this state lies 73 meV per Fe below parallel spins. The list leaves out further states, from +194 up."]}}